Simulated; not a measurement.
{"formula": "Na2PdS2", "space_group": "Cmc2_1", "property": "large polarons", "method": {"name": "r²SCAN, by Fröhlich's model and Feynman's solution of it, from the band masses, the Born charges and the vibrations at Γ", "program": "dft", "known_error": "In our tests on six simple semiconductors and halides, the electrons' coupling lay within 20% of the value that follows from measurements in five (listed by Devreese, arXiv:cond-mat/0004497) and was half of it in CuCl (whose measured phonon we took from memory), and holes, edges of d or f bands and compounds of Pb, Bi or Po weren't tested."}, "notes": ["Masses are in electron masses, at the polar phonons' energy from each band edge, and α is the Fröhlich coupling. The model leaves out short-range forces, which can trap a carrier whatever its α.", "Here k is in the reciprocal vectors of the cell that is given.", "The remaining notes are on the crystal's structure and ground state.", "The gap in r²SCAN is typically 20 to 30% too narrow, by our tests."], "caution": "Some of these results are doubtful; see the notes after them.", "structure": {"cell": {"a": 3.552, "b": 10.323, "c": 10.87}, "sites": [["Na", "4a", 0, 0.068, 0], ["Na", "4a", 0, 0.3268, 0.2103], ["Pd", "4a", 0, 0.366, 0.8742], ["S", "4a", 0, 0.046, 0.2574], ["S", "4a", 0, 0.2202, 0.4932]], "relaxed_in": "r²SCAN", "starting_structure": "a calculated one from the Materials Project"}, "values": {"electron_frohlich_coupling": 1.97, "electron_polaron_binding_meV": 54, "electron_polaron_mass_m_e": 1.2, "hole_frohlich_coupling": 2.4, "hole_polaron_binding_meV": 66, "hole_polaron_mass_m_e": 3.3, "mean_longitudinal_polar_phonon_meV": 27}, "ground_state": {"method": "r²SCAN", "program": "dft", "energy_above_hull_meV_per_atom": 0, "magnetic_order": "none"}, "notes_on_the_results": {"notes": ["ε∞ is 6.08 and ε₀ is 10.8, and 1/ε∞ − 1/ε₀, as a mean over directions, is 0.0762. The longitudinal polar modes that screen most lie between 17 and 42 meV.", "Electrons, at a point near k = (0.25, 0.09, 0): the conductivity mass is 0.70, and α uses ⟨√m⟩² = 1.1. Summed over the polar modes, α is 1.97, and with a mean phonon of 27 meV the length √(ħ/2mω) is 11.5 Å. The polaron is bound by 54.1 meV, and its mass is 1.2. With the band's anisotropy, the coupling adds to the polaron's mass, to first order, as α = 2.64 would in a round band. By direction and band, the masses run from about 0.28 to 7.2 or more, so one mass stands for them only roughly.", "Holes, at the zone-boundary point k = (0, 1, 0): the conductivity mass is 2.0, and α uses ⟨√m⟩² = 1.8, over 2 bands. Summed over the polar modes, α is 2.40, and with a mean phonon of 27 meV the length √(ħ/2mω) is 8.9 Å. The polaron is bound by 65.9 meV, and its mass is 3.3. The bands' mixing, which is left out, would make the polaron heavier. Another valley at the zone-boundary point k = (0.5, 0.5, 0), 0.08 eV further from the gap, is left out.", "Each band within 0.12 eV of an edge is calculated out to 0.4 Å⁻¹ from it, and interpolated smoothly between the calculated directions. The conductivity mass is from the carriers' mean squared speed in those bands, by Boltzmann's weights. Their kT is set to two fifths of the phonons' energy, so that a parabolic band's current would be carried at that energy.", "For the coupling and the range of masses, a band is taken as a parabola in each direction, which understates α and the polaron's mass where it flattens further out. Where it doesn't reach the phonons' energy, the parabola is fitted where it comes nearest to that, and is rough. In the coupling, a split-off band counts by its Boltzmann factor at 300 K, or is left out if it's over 0.04 eV away and flat in some direction. A polaron's mass is the conductivity mass times the factor that Feynman's whole solution gives for the ellipsoid that best fits its band.", "With so narrow a calculated gap, ε∞ and a light band's mass can be far off, and the polarons' values with them.", "The remaining notes are on the crystal's structure and ground state.", "An estimate puts this formula's other structure higher. It rests on a stored DFT result in the DFT code's r²SCAN+rVV10, shifted by a fit to the scale of the DFT code's r²SCAN. Only the shift depends on a structure that a learned potential relaxed."]}, "run_times": {"this_property": ["r²SCAN DFPT Γ-point phonons, permittivity and Born charges with their ground state (10 atoms, 80 k-points, further k-points of its own for the field's response): 45 s on 16 vCPUs (AMD EPYC).", "r²SCAN single point with band energies (10 atoms, 81 k-points, bands at 197 k-points): 13 s on 16 vCPUs (AMD EPYC).", "r²SCAN single point with band energies, 5 runs (10 atoms, 81 k-points): from 10 s (bands at 1 k-point) to 17 s (bands at 56 k-points) on 4 vCPUs (AMD EPYC), summing to 59 s.", "r²SCAN single point with band energies, 4 runs (10 atoms, 81 k-points, bands at 7 k-points): 14 to 44 s each on 4 vCPUs (Intel Xeon), summing to 2.0 min.", "Together these used 27 vCPU-minutes."]}}